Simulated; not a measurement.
{"formula": "CrCo2Zn", "space_group": "P4/mmm", "property": "relaxed structure and formation energy", "method": {"name": "r²SCAN", "program": "dft", "known_error": "On magnetic metals in our tests, it missed measured formation enthalpies by 0.08 eV per atom and volumes by 2% on average. Its competing phases and elements may have used any of our builds. Put on one zero, their energies agreed within 0.13 meV per atom in nine of ten, but about one magnetic run in fifty ended in another state."}, "notes": ["A learned potential took the relaxation's first steps, and DFT finished it. No distortion of lower symmetry was looked for, except any that an order of spins or orbitals brings, so the crystal may be unstable against one.", "The hull is built from a list of measured and predicted phases of these elements, in the same method. Most of those were relaxed by a learned potential and then loosely by DFT, which in a few left the potential's cell as it was.", "In our tests the cohesive energies of 22 transition metals missed by 0.4 eV per atom on average, and a compound carries its elements' errors in proportion.", "The states at the Fermi level are averaged over about 0.1 eV.", "r²SCAN puts the magnetic metals Cr, Fe and Co too low in energy beside many of their compounds, so one that has been made can seem unstable, most of all where that element is among its competing phases. In our tests, the formation energies of CoSb, Co₂P, Zr₂Co, HfCo₂, FeGe, FeSi and Cr₃Si lay about 0.1 to 0.2 eV per atom above measured ones, but those of Pt's alloys with Cr or Fe (CrPt₃, FePt, FePt₃ and Fe₃Pt) lay about as far below.", "r²SCAN can give a metal moments that are too large, or that the real one lacks, and can choose the wrong order."], "caution": "Some of these results are doubtful; see the notes after them.", "values": {"formation_energy_eV_per_atom": 0.12, "energy_above_hull_meV_per_atom": 163, "cohesive_energy_eV_per_atom": 3.48, "band_gap_eV": 0.0, "states_at_fermi_level_per_eV_per_atom": 0.55, "unenhanced_sommerfeld_coefficient_mJ_per_K2_per_mol_of_atoms": 1.29, "density_g_per_cm3": 8.32, "volume_Å3_per_atom": 11.74, "magnetic_order": "antiferromagnetic", "kind_of_order_is_decided_in_this_method": true, "net_moment_μB_per_formula_unit": 0.0, "dimensions_of_bonding": 3, "is_polar": false, "nearest_neighbours_Å": {"Cr–Co": 2.45, "Co–Zn": 2.53}, "neighbours": {"Cr": "8 Co at 2.45 Å and 4 Cr at 2.76 Å", "Co": "4 Cr at 2.45 Å, 4 Zn at 2.53 Å and 4 Co at 2.76 Å", "Zn": "8 Co at 2.53 Å and 4 Zn at 2.76 Å"}, "shortest_distances_of_other_pairs_Å": {"Cr–Zn": 3.09}, "lowest_mixture_of_other_formulas": [{"formula": "Co", "share_of_atoms": 0.5}, {"formula": "CrZn2", "space_group": "P6_3/mmc", "share_of_atoms": 0.375, "formation_energy_eV_per_atom": -0.114, "structure_is_by_analogy": true}, {"formula": "Cr", "share_of_atoms": 0.125}], "energy_above_that_mixture_meV_per_atom": 163}, "structure": {"cell": {"a": 2.755, "c": 6.186}, "sites": [["Cr", "1a", 0, 0, 0], ["Co", "2h", 0.5, 0.5, 0.2397], ["Zn", "1b", 0, 0, 0.5]], "relaxed_in": "r²SCAN", "before_relaxation": {"source": "a calculated one from the Alexandria database", "space_group": "P4/mmm", "cell": {"a": 2.584, "c": 6.815}, "sites": [["Cr", "1a", 0, 0, 0], ["Co", "2h", 0.5, 0.5, 0.2363], ["Zn", "1b", 0, 0, 0.5]]}}, "notes_on_the_results": {"notes": ["The formation energy is relative to antiferromagnetic bcc Cr, ferromagnetic fcc Co (lower in r²SCAN than its usual form) and hcp Zn.", "Another structure of this formula, one built by analogy with a form of VCo₂Zn, in space group Fm-3m, lies 38 meV per atom above the crystal.", "In its magnetic order, a distortion strains the crystal by up to 0.9%, which is averaged out in the structure that is given."]}, "run_times": {"relaxation_and_ground_state": ["The learned potential PET-OMat, first guess at the structure, which DFT may not use (4 atoms): 8 s on 4 vCPUs (AMD EPYC).", "r²SCAN single point, 34 runs: from 6 s (4 atoms, 968 k-points, light settings) to 27 s (8 atoms, 972 k-points, spin-polarised) on 4 vCPUs (AMD EPYC), summing to 7.2 min.", "r²SCAN single point, 5 runs (8 atoms, spin-polarised): from 9 s to 10 s (both of those: 512 k-points, light settings) on 16 vCPUs (AMD EPYC), summing to 48 s.", "r²SCAN relaxation, 3 runs (4 atoms): from 14 s (800 k-points, 6 steps) to 19 s (768 k-points, spin-polarised, 8 steps) on 4 vCPUs (AMD EPYC), summing to 51 s.", "r²SCAN relaxation, 13 runs: from 9 s (8 atoms, 400 k-points, spin-polarised, 2 steps) to 32 s (8 atoms, 400 k-points, spin-polarised, 10 steps) on 16 vCPUs (AMD EPYC), summing to 3.3 min.", "r²SCAN single point, 2 runs (4 atoms, spin-polarised, light settings): 81 s (968 k-points) and 1.8 min (1,024 k-points) on 4 vCPUs (AMD EPYC).", "r²SCAN single point with band energies (8 atoms, 972 k-points, bands at 394 k-points, spin-polarised): 16 s on 16 vCPUs (AMD EPYC).", "Together these used 1.9 vCPU-hours."]}}